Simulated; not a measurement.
{"formula": "C14H32I4P2Se2", "space_group": "P-1", "property": "effective masses", "method": {"name": "r²SCAN+rVV10 without spin–orbit coupling or phonons, as the bare bands' conductivity masses, averaged over each edge's carriers at 300 K", "program": "The DFT code and BoltzTraP2 26.3.1", "known_error": "We have no test on crystals of molecules or on bands as narrow as its electrons', whose masses depend strongly on the functional, and whose real carriers often hop as small polarons."}, "notes": ["A carrier's mass is the harmonic mean over directions.", "The distance to the next band is the least at one k-point, among the states within 0.1 eV of the edge.", "Spin–orbit coupling on its heavy atoms can change the masses markedly.", "Values are capped at 50 mₑ. A heavier mass is only rough, and the interpolation's noise can make it far too light.", "Coordinates of k are in the reciprocal axes of the conventional cell.", "The remaining notes are on the crystal's structure and ground state.", "In a crystal of molecules, the gap in r²SCAN+rVV10 was typically 35 to 45% narrower than by G₀W₀ in our tests."], "structure": {"cell": {"a": 7.75, "b": 9.34, "c": 9.34, "alpha": 105.73, "beta": 98.3, "gamma": 98.55}, "sites": [["C", "2i", 0.073, 0.0714, 0.0284], ["C", "2i", 0.1069, 0.4545, 0.1473], ["C", "2i", 0.1246, 0.9416, 0.3398], ["C", "2i", 0.2046, 0.1066, 0.3572], ["C", "2i", 0.2069, 0.3743, 0.2448], ["C", "2i", 0.2507, 0.4707, 0.411], ["C", "2i", 0.4021, 0.1256, 0.3502], ["H", "2i", 0.0189, 0.0779, 0.6659], ["H", "2i", 0.0156, 0.5224, 0.8145], ["H", "2i", 0.0579, 0.1466, 0.9581], ["H", "2i", 0.0743, 0.3905, 0.0272], ["H", "2i", 0.1291, 0.486, 0.4545], ["H", "2i", 0.1536, 0.8651, 0.2388], ["H", "2i", 0.1866, 0.912, 0.4378], ["H", "2i", 0.1928, 0.5622, 0.158], ["H", "2i", 0.2051, 0.0434, 0.0246], ["H", "2i", 0.1894, 0.1776, 0.4676], ["H", "2i", 0.3233, 0.5827, 0.4178], ["H", "2i", 0.3323, 0.4238, 0.485], ["H", "2i", 0.3298, 0.3545, 0.2038], ["H", "2i", 0.4234, 0.0531, 0.2436], ["H", "2i", 0.4645, 0.2424, 0.3644], ["H", "2i", 0.4701, 0.091, 0.4424], ["P", "2i", 0.0824, 0.1849, 0.2233], ["Se", "2i", 0.1798, 0.8128, 0.72], ["I", "2i", 0.3777, 0.7628, 0.9689], ["I", "2i", 0.3919, 0.2953, 0.7849]], "relaxed_in": "r²SCAN+rVV10", "starting_structure": "a measured one from the Crystallography Open Database"}, "values": {"electron_mass_mₑ": 10, "electron_masses_by_direction_mₑ": {"at 6° from [101]": 3.8, "at 9° from the normal to the ac plane": 37, "at 13° from [10−1]": "over 50"}, "electron_density_of_states_mass_mₑ": 14, "effective_density_of_conduction_states_at_300_K_per_cm3": 1.2e+21, "conduction_bottom_at": "zone-boundary point k = (0, 0, 0.5)", "distance_to_the_next_conduction_band_eV": 0.0, "hole_mass_mₑ": 2.7, "hole_masses_by_direction_mₑ": {"at 2° from b": 0.92, "at 7° from a": 23, "at 3° from the normal to the ab plane": "over 50"}, "hole_density_of_states_mass_mₑ": 5.6, "effective_density_of_valence_states_at_300_K_per_cm3": 3.3e+20, "valence_top_at": "zone-boundary point k = (0.5, −0.5, 0)", "distance_to_the_next_valence_band_eV": 0.46}, "ground_state": {"method": "r²SCAN+rVV10", "program": "dft", "energy_above_hull_meV_per_atom": 30, "magnetic_order": "none"}, "notes_on_the_results": {"notes": ["The conduction band comes within 0.02 eV of its bottom at the zone-boundary point k = (0.5, −0.5, 0) too.", "Electrons, whose edge lies at the zone-boundary point k = (0, 0, 0.5): 3.75 mₑ at 6° from [101], 36.6 at 9° from the normal to the ac plane and 190 at 13° from [10−1], with a harmonic mean of 10.0. Their band comes within 0.02 eV of that edge at the zone-boundary point k = (0.5, −0.5, 0), where the gap counts as direct. Their density-of-states mass, with all bands and valleys, is 13.5 mₑ. At the edge's own wavevector, the next band lies 0.07 eV higher. Among the states within 0.1 eV of the edge, that vertical distance falls to zero.", "Holes, whose edge lies at the zone-boundary point k = (0.5, −0.5, 0): 0.92 mₑ at 2° from b, 23.4 at 7° from a and 300 at 3° from the normal to the ab plane, with a harmonic mean of 2.66. Their density-of-states mass, with all bands and valleys, is 5.59 mₑ. At the edge's own wavevector, the next band lies 0.62 eV lower. Among the states within 0.1 eV of the edge, that vertical distance falls to about 0.46 eV."]}, "run_times": {"this_property": ["r²SCAN+rVV10 single point with band energies, 6 runs (54 atoms, 18 k-points): from 14 s (bands at 1 k-point) to 94 s (bands at 320 k-points) on 16 vCPUs (Intel Xeon), summing to 5.0 min.", "BoltzTraP2, band interpolation and Boltzmann transport (54 atoms, 4 bands, 572 irreducible k-points): 3 s on 4 vCPUs (AMD EPYC).", "Together these used 80 vCPU-minutes."]}}